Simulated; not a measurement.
{"formula": "AgMoO2(PO4)", "space_group": "P2_1/c", "property": "point defect", "of": {"defect": "S on O's site", "site": ["O", "4e", 0.0373, 0.1644, 0.7556]}, "method": {"name": "HSE06 supercell at one k-point, with the atoms held where r²SCAN left them after a search in PBEsol, and corrected for its size", "program": "VASP 6.6.1, with our DFT code for the band gap and the permittivities, and pydefect 0.10.1 for the correction"}, "notes": ["An electron that might trap itself beside it wasn't sought. Only the nearest neighbours are listed, so longer bonds may be left out.", "In such a compound of Mo, HSE06's gap may be too wide as well as too narrow, and the levels' depths err with it.", "The remaining notes are on the crystal's structure and ground state.", "r²SCAN puts Cu's and Ag's filled d levels too high, so such a compound's gap is typically 0.8 to 1.5 eV too narrow, and can close."], "caution": "Some of these results are doubtful; see the notes after them.", "values": {"host_band_gap_eV": 3.35, "stable_charges": null, "transition_levels": [{"charges": "+3/+2", "above_valence_band_eV": null, "below_conduction_band_eV": null}, {"charges": "+2/0", "above_valence_band_eV": null, "below_conduction_band_eV": null}, {"charges": "0/-1", "above_valence_band_eV": null, "below_conduction_band_eV": null}]}, "structure": {"cell": {"a": 6.346, "b": 11.924, "c": 13.408, "beta": 115.66}, "sites": [["Ag", "4e", 0.0829, 0.213, 0.1255], ["Ag", "4e", 0.3725, 0.7019, 0.8587], ["Mo", "4e", 0.1438, 0.1014, 0.8851], ["Mo", "4e", 0.3759, 0.6019, 0.1311], ["P", "4e", 0.1897, 0.1129, 0.4356], ["P", "4e", 0.3663, 0.5414, 0.6233], ["O", "4e", 0.0373, 0.1644, 0.7556], ["O", "4e", 0.0626, 0.5683, 0.1208], ["O", "4e", 0.1072, 0.9613, 0.8581], ["O", "4e", 0.1492, 0.6164, 0.5959], ["O", "4e", 0.1957, 0.2374, 0.4656], ["O", "4e", 0.2741, 0.6752, 0.0078], ["O", "4e", 0.2918, 0.0704, 0.0624], ["O", "4e", 0.2955, 0.096, 0.3526], ["O", "4e", 0.3342, 0.0509, 0.5429], ["O", "4e", 0.444, 0.7037, 0.2316], ["O", "4e", 0.4765, 0.1083, 0.9174], ["O", "4e", 0.4961, 0.5248, 0.7476]], "relaxed_in": "r²SCAN", "starting_structure": "a calculated one from the Materials Project"}, "ground_state": {"method": "r²SCAN", "program": "our DFT code", "energy_above_hull_meV_per_atom": 0, "magnetic_order": "none"}, "notes_on_the_results": {"notes": ["Charges from +4 to −2 were calculated, in a supercell of 144 atoms whose images lie 12.7 Å apart. There, at one mean-value k-point, away from Γ, VASP relaxed 26 defect structures with PBEsol, and then, with r²SCAN, the best at each charge that the defect held. A relaxation stops, often at its first step in the second functional, once it is predicted to gain under 4 meV more in the first or 8 meV in the second, and that gain is counted. One that runs out of steps may have up to 50 meV left. The size correction (after Kumagai and Oba) uses a static permittivity of 12.9 to 18.3 by axis. Of three sites it is on the one that is lowest at a charge of 0, by 1.39 and 1.66 eV in PBEsol. Its other charges were started only there, and on another site its levels may differ. Of the twelve sites that O has, only three were calculated.", "VASP then ran HSE06 on seven of the defect's structures and on the perfect cell, with the atoms held. Those are the states that were stable in r²SCAN or might become so, and the hybrid hasn't tested any other charge. The valence-band top is the perfect cell's highest level, moved by r²SCAN's step from its k-point to the true top, and the gap of 3.4 eV is HSE06's by our DFT code.", "The study in r²SCAN has these doubts. At a charge of −1, but for the move of the conduction-band bottom to HSE06's, electrons are bound hardly more deeply than in the perfect crystal, if at all, and may lie on the host. So that charge isn't counted. The closed shell at a charge of +2 came out unstable beside a stable open one, from whose structure it wasn't started. So a lower form or spin of it may have been missed, and its energy and levels aren't settled. Whether a charge more negative than 0 is stable isn't known, since that turns on an energy that this method can't give. The hybrid ran only on its structures, so a level beside a charge of +2 and −1 isn't settled here either.", "As the Fermi level rises through the gap, the defect's charge seems to go from +3 to +2, then 0, then −1. (+3/+2) isn't settled, and came out 0.67 eV above the valence-band top and 2.69 eV below the conduction-band bottom. (+2/0) isn't settled, and came out 0.92 eV above the valence-band top and 2.44 eV below the conduction-band bottom. It takes more than one electron at once, but there the charge +1 lies 0.00 eV higher, so near that a negative U isn't shown. (0/−1) isn't settled, and came out 2.72 eV above the valence-band top and 0.64 eV below the conduction-band bottom.", "Counting from the valence-band top, the study from r²SCAN's energies, in the same gap, has (+4/+3) at 0.38 eV; (+3/+1) at 0.77 eV; (+1/0) at 1.12 eV; (0/−1) at 2.81 eV. Not all of that study's levels are settled.", "At a charge of 0, it has 1 Mo at 2.18 Å and 2 Ag at 2.35 to 2.45 Å, where O had 1 Mo at 1.74 Å and 2 Ag at 2.39 to 2.42 Å, and lies 0.4 Å off the site. At a charge of −1, with one unpaired electron and 76% of the atoms' spin on one Mo, it has 1 Mo at 2.25 Å and 2 Ag at 2.36 Å, where O had 1 Mo at 1.74 Å and 2 Ag at 2.39 to 2.42 Å, and lies 0.4 Å off the site. At a charge of +2, it has 1 O at 1.67 Å, where O had 1 Mo at 1.74 Å (of which 1 Mo is now 2.38 Å away), and lies 0.6 Å off the site, and one O atom has moved 1.7 Å towards the defect's site. At a charge of +3, with one unpaired electron and 57% of the atoms' spin on one Ag and one S, it has 1 O at 1.61 Å, where O had 1 Mo at 1.74 Å (of which 1 Mo is now 2.47 Å away), and lies 0.6 Å off the site, and one O atom has moved 1.8 Å towards the defect's site.", "At a charge of +4, HSE06 leaves a force of 1.6 eV/Å, net of any in the perfect cell, on an atom of a localised state that misses being stable by 0.24 eV, so that state might gain up to some tenths of an eV by relaxing."], "on_the_method": {"known_error": "This sort of defect wasn't checked systematically, but donors' levels deeper than 0.1 eV were 0.3 eV from measured ones on average, and anion vacancies' 0.5 eV."}}, "run_times": {"this_property": ["Our DFT code, r²SCAN single point (72 atoms, 12 k-points): 20 s on 16 vCPUs (Intel Xeon).", "Our DFT code, HSE06 single point with band energies (72 atoms, 6 k-points, bands at 1 k-point): 4.4 min on 32 vCPUs (Intel Xeon).", "Our DFT code, r²SCAN single point with band energies (72 atoms, 24 k-points, bands at 4 k-points): 16 s on 16 vCPUs (AMD EPYC).", "Our DFT code, r²SCAN DFPT Γ-point phonons, permittivity and Born charges with their ground state (72 atoms, 20 k-points, further k-points of its own for the field's response): 19 min on 16 vCPUs (Intel Xeon).", "pydefect, finite-size charge corrections, 39 runs: 2 to 4 s each on 4 vCPUs, summing to 88 s.", "Its runs, timed or not, include those on the perfect crystal, and the semilocal search for the defect's structures."]}}